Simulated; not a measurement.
{"formula": "LaScO2S", "space_group": "P4mm", "property": "Seebeck coefficient against doping and temperature", "of": {"carriers": "electrons"}, "method": {"name": "Boltzmann equation at a constant relaxation time, on HSE06's bands with spin–orbit coupling, as our own script fitted them to its levels and r²SCAN's", "program": "The DFT code and BoltzTraP2 26.3.1", "known_error": "In our only tests with gaps over 1 eV in r²SCAN, on three oxides and TiCoSb, whose gaps reach 2.2 eV, it fell short of all 14 measured coefficients, typically by a third."}, "notes": ["BoltzTraP2 interpolated the bands from 145 k-points that symmetry leaves distinct, and misses further points near the edges by about 1 meV.", "Each mass is that of one parabolic band with as many electrons and the same conductivity or Seebeck coefficient.", "The values without an axis are for grains of all orientations side by side.", "While one sign of carrier conducts, the coefficient depends on how the relaxation time changes with energy, and not on its length. The second set of values has scattering in proportion to the density of states, which in doped crystals missed measurements by more, nearly always falling short, and sometimes had the wrong sign.", "Doping only moves the Fermi level in the static crystal's bands, which is crude at 10²¹ per cm³. Phonon drag and polarons are left out, and whether the crystal can be so doped or so heated isn't calculated.", "The remaining notes are on the crystal's structure and ground state.", "The gap in r²SCAN is typically 20 to 30% too narrow, by our tests."], "structure": {"cell": {"a": 3.963, "c": 5.85}, "sites": [["La", "1a", 0, 0, 0], ["Sc", "1b", 0.5, 0.5, 0.35], ["O", "2c", 0.5, 0, 0.2405], ["S", "1b", 0.5, 0.5, 0.7776]], "relaxed_in": "r²SCAN", "starting_structure": "a calculated one from the Alexandria database"}, "values": {"net_doping_per_cm3": [1e+18, 1e+19, 1e+20, 1e+21], "seebeck_coefficient_microvolt_per_K": {"300 K": [-524, -328, -148, -60], "600 K": [-628, -431, -242, -115], "900 K": [-707, -510, -317, -162]}, "seebeck_coefficient_with_scattering_by_density_of_states_microvolt_per_K": {"300 K": [-470, -276, -105, 8], "600 K": [-559, -361, -171, -20], "900 K": [-615, -417, -223, -57]}, "seebeck_coefficient_by_axis_microvolt_per_K": {"a": {"300 K": [-525, -329, -149, -53], "600 K": [-628, -430, -241, -112], "900 K": [-708, -510, -317, -164]}, "c": {"300 K": [-523, -326, -146, -72], "600 K": [-630, -432, -244, -122], "900 K": [-707, -510, -317, -157]}}, "conductivity_over_relaxation_time_1e18_per_ohm_m_s": {"300 K": [0.034, 0.33, 3.2, 26], "600 K": [0.03, 0.3, 2.9, 24], "900 K": [0.026, 0.26, 2.5, 22]}, "conductivity_over_relaxation_time_by_axis_1e18_per_ohm_m_s": {"a": {"300 K": [0.033, 0.33, 3.2, 25], "600 K": [0.03, 0.3, 2.9, 23], "900 K": [0.026, 0.26, 2.5, 21]}, "c": {"300 K": [0.035, 0.34, 3.3, 27], "600 K": [0.031, 0.31, 3.0, 26], "900 K": [0.027, 0.27, 2.6, 23]}}, "fermi_level_above_the_conduction_band_bottom_eV": {"300 K": [-0.09, -0.03, 0.05, 0.23], "600 K": [-0.25, -0.12, 0.01, 0.21], "900 K": [-0.43, -0.25, -0.06, 0.16]}, "conductivity_mass_in_electron_masses": {"300 K": [0.84, 0.84, 0.87, 1.1], "600 K": [0.93, 0.93, 0.96, 1.2], "900 K": [1.1, 1.1, 1.1, 1.3]}, "seebeck_mass_in_electron_masses": {"300 K": [1.3, 1.3, 1.3, 2.0], "600 K": [1.4, 1.4, 1.5, 2.1], "900 K": [1.7, 1.8, 1.8, 2.3]}, "highest_power_factor_over_relaxation_time_1e10_W_per_m_K2_s": {"300 K": 9.2, "600 K": 32, "900 K": 56}, "doping_at_that_power_factor_per_cm3": {"300 K": 1e+21, "600 K": 1e+21, "900 K": 1e+21}, "seebeck_coefficient_at_that_power_factor_microvolt_per_K": {"300 K": -60, "600 K": -115, "900 K": -162}, "with_a_coefficient_of_at_least_100_microvolt_per_K": {"highest_power_factor_over_relaxation_time_1e10_W_per_m_K2_s": {"300 K": 7.1}, "doping_at_that_power_factor_per_cm3": {"300 K": 1e+20}, "seebeck_coefficient_at_that_power_factor_microvolt_per_K": {"300 K": -138}}, "gap_of_these_bands_eV": 4.29}, "ground_state": {"method": "r²SCAN", "program": "dft", "energy_above_hull_meV_per_atom": 29, "magnetic_order": "none"}, "notes_on_the_results": {"notes": ["The bands are r²SCAN's, corrected by a fit to HSE06's own levels at 63 k-points. Near the edges the fit misses a point that is left out of it by about 4 meV, on average.", "The bands have a gap of 4.29 eV, against a gap of 3.46 eV in r²SCAN with spin–orbit coupling. HSE06 places f bands only roughly, so these results would be unreliable if the narrow f bands of La lay near a band edge, which this calculation doesn't tell.", "Within 0.3 eV of their bottom, the conduction bands have minima at R (2 valleys), at M (one valley, 0.24 eV higher) and at Γ (one valley, 0.27 eV higher). Valleys with a barrier of under 15 meV between them count as one.", "The highest power factor is sought among the dopings of 10¹⁷ to 10²¹ per cm³ that give the coefficient the carriers' own sign, and leave the Fermi level within 0.5 eV of the gap. At 300, 600 and 900 K it is still rising at one of those limits. At 300 K its coefficient is under 100 μV/K in size, so the carriers' own conduction of heat would leave a poor thermoelectric."]}, "run_times": {"this_property": ["r²SCAN+SOC single point with band energies, 5 runs (5 atoms, 96 k-points): from 7 s (bands at 5 k-points) to 33 s (bands at 50 k-points) on 4 vCPUs (Intel Xeon), summing to 96 s.", "r²SCAN+SOC single point with band energies (5 atoms, 96 k-points, bands at 103 k-points): 13 s on 16 vCPUs (Intel Xeon).", "Gaussian-process model of a hybrid's correction to the bands, 3 runs: 1 to 2 s each on 4 vCPUs (Intel Xeon), summing to 5 s.", "HSE06+SOC single point with band energies, 2 runs (5 atoms, 64 k-points, light settings): 38 s (bands at 20 k-points) and 85 s (bands at 28 k-points) on 16 vCPUs (Intel Xeon).", "BoltzTraP2, band interpolation and Boltzmann transport (5 atoms, 12 bands, 145 irreducible k-points): 8 s on 4 vCPUs (Intel Xeon).", "BoltzTraP2, band interpolation and search for valleys (5 atoms, 12 bands, 145 irreducible k-points): 3 s on 4 vCPUs (Intel Xeon).", "Together these used 44 vCPU-minutes."]}}